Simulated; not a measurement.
{"formula": "BaMnO3", "space_group": "P6_3/mmc", "property": "lattice thermal conductivity", "of": {"temperature_K": 600}, "method": {"name": "the phonons' Boltzmann equation with three-phonon, four-phonon and isotope scattering but none by spins, and wave-like tunnelling between branches, on forces from r²SCAN+U", "program": "The DFT code, phono3py 4.13 and FourPhonon 1.3, with our own scripts for the force constants", "known_error": "In our test of r²SCAN near 300 K on 44 crystals that are bonded in three dimensions, it lay typically 13% above single crystals' measured values and 50% above polycrystals', and one in ten was off by a factor of 2. None of those was a metal or a magnet, or held hydrogen."}, "notes": ["The crystal is taken as perfectly ordered, and any mixing of its elements on one kind of site, as in a solid solution, would usually lower the conductivity, and greatly if their masses differ widely.", "The conductivity is a mean over directions, for the perfect lattice as it is at 0 K, whether or not that survives to this temperature.", "The force constants were fitted to the forces in 50 randomly displaced supercells, with Born charges found by perturbation theory with PBEsol+U, on the crystal as relaxed in that, with a U of 3.9 eV on Mn.", "The forces are those of the antiferromagnetic state that was calculated, at 0 K. Heat that the spins carry is left out, and so is their scattering of phonons. That scattering would lower the lattice's part, above all where the spins are disordered. In our test at 300 K, MnF₂, MnO and MnTe, and NiO and Fe₂O₃ with a U, came out at 0.7 to 1.4 times their measured conductivities, but Cr₂O₃ at 3.4 times.", "The strongest bonds set the cubic forces' share, which says little of a loosely held atom.", "The carriers' medians are weighted by the heat that each mode carries, and that of the free path needn't be the product of the other two. These medians follow whichever modes still carry the heat, so more scattering can raise them.", "Branches are counted from the lowest at each wavevector.", "The phonons' mesh has 405 wavevectors, and a listed mode's share of the heat is that of all its equivalent wavevectors together. The modes nearest Γ also stand for the longer waves that the mesh misses, so their shares, and those of the lowest frequencies, depend on the mesh.", "Tunnelling between branches is in the conductivity, and is left out of the shares of the heat and of the medians.", "An element's sites are numbered in the order in which the structure lists them.", "The heat capacity and the diffusivity too are the vibrations' alone.", "Wavevectors q are in the reciprocal axes of the conventional cell.", "The remaining notes are on the crystal's structure and ground state.", "In our tests on oxides, the gap in r²SCAN with a U missed measured ones by 0.5 eV on average, and was about as often too wide as too narrow.", "r²SCAN+U can choose the wrong magnetic order, or give one to a crystal that really has none."], "structure": {"cell": {"a": 5.647, "c": 9.227}, "sites": [["Ba", "2a", 0, 0, 0], ["Ba", "2c", "1/3", "2/3", 0.25], ["Mn", "4f", "1/3", "2/3", 0.6124], ["O", "6g", 0.5, 0, 0], ["O", "6h", 0.8118, 0.6236, 0.25]], "relaxed_in": "r²SCAN+U (U = 1.7 eV on Mn)", "starting_structure": "a calculated one from the Materials Project"}, "values": {"conductivity_W_per_m_K": 3.4, "conductivity_by_axis_W_per_m_K": {"a": 3.3, "b": 3.3, "c": 3.7}, "isotopically_pure_conductivity_W_per_m_K": 3.4, "conductivity_in_100_nm_grains_W_per_m_K": 2.7, "conductivity_by_axis_within_one_100_nm_grain_W_per_m_K": {"a": 2.5, "b": 2.5, "c": 3.1}, "frequency_below_which_heat_is_carried_in_100_nm_grains_cm-1": {"50%": 86, "90%": 340}, "percent_of_heat_by_the_lowest_three_branches_in_100_nm_grains": 43, "lattice_thermal_diffusivity_mm2_per_s": 1.1, "isochoric_heat_capacity_MJ_per_m3_K": 3.04, "heat_carriers": {"median_free_path_nm": 18, "median_speed_km_per_s": 3.0, "median_lifetime_ps": 6.5, "percent_of_heat_capacity_that_carries_half_the_heat": 0.75}, "frequency_below_which_heat_is_carried_cm-1": {"50%": 68, "90%": 278}, "percent_of_heat_by_frequency_cm-1": {"0 to 50": 34, "50 to 100": 36, "100 to 150": 6, "150 to 200": 7, "200 to 250": 5, "250 to 300": 3, "300 to 350": 2, "350 to 400": 2, "400 to 450": 2, "over 450": 3}, "percent_of_heat_by_branch": {"1": 15, "2": 20, "3": 20, "4": 5, "5": 7, "6": 3, "7 to 60": 30}, "modes_that_carry_the_most_heat": [{"branch": 3, "at": "q = (1/9, 0, 0)", "equivalent_wavevectors": 6, "frequency_cm-1": 47, "speed_km_per_s": 6.0, "lifetime_ps": 14, "percent_of_heat": 7.4}, {"branch": 2, "at": "q = (1/9, 0, 0)", "equivalent_wavevectors": 6, "frequency_cm-1": 27, "speed_km_per_s": 3.5, "lifetime_ps": 30, "percent_of_heat": 5.4}, {"branch": 2, "at": "q = (1/9, 0, 1/5)", "equivalent_wavevectors": 12, "frequency_cm-1": 41, "speed_km_per_s": 3.3, "lifetime_ps": 18, "percent_of_heat": 5.1}, {"branch": 3, "at": "q = (1/9, 0, 1/5)", "equivalent_wavevectors": 12, "frequency_cm-1": 59, "speed_km_per_s": 4.3, "lifetime_ps": 10, "percent_of_heat": 4.9}, {"branch": 1, "at": "q = (1/9, 0, 0)", "equivalent_wavevectors": 6, "frequency_cm-1": 25, "speed_km_per_s": 3.1, "lifetime_ps": 32, "percent_of_heat": 4.8}, {"branch": 1, "at": "q = (1/9, 0, 1/5)", "equivalent_wavevectors": 12, "frequency_cm-1": 36, "speed_km_per_s": 3.2, "lifetime_ps": 11, "percent_of_heat": 3.0}, {"branch": 3, "at": "q = (0, 0, 1/5)", "equivalent_wavevectors": 2, "frequency_cm-1": 47, "speed_km_per_s": 5.2, "lifetime_ps": 19, "percent_of_heat": 2.7}, {"branch": 5, "at": "q = (1/9, 1/9, 0)", "equivalent_wavevectors": 6, "frequency_cm-1": 78, "speed_km_per_s": 5.3, "lifetime_ps": 7.0, "percent_of_heat": 2.2}], "heat_capacity_weighted_anharmonic_linewidth_percent_of_frequency": 3.2, "cubic_forces_at_classical_thermal_displacements_percent_of_harmonic": 21, "four_phonon_percent_of_heat_carrying_phonons_scattering": 10, "tunnelling_percent_of_conductivity": 15}, "ground_state": {"method": "r²SCAN+U", "program": "dft", "energy_above_hull_meV_per_atom": 10, "magnetic_order": "antiferromagnetic"}, "notes_on_the_results": {"notes": ["The conductivity would be 10% higher without four-phonon scattering, and unchanged in the relaxation-time approximation.", "Our own correction for the longest sound waves, which phono3py's mesh samples poorly, gives 13% of the conductivity.", "The grains' walls are taken to scatter every phonon. The conductivity in grains includes 0.53 W/(m K) of tunnelling, which was calculated again with the walls' scattering added to the modes' widths. The values by axis within one grain include tunnelling.", "Tunnelling isn't calculated again for the mean values without four-phonon scattering and with one isotope of each element, but is held at 0.53 W/(m K).", "By the fitted force constants, the lowest optical mode at Γ is 74 cm⁻¹, moving the atoms mostly along c, with 79% of its kinetic energy on Ba (71% on Ba1) and 12% on Mn; and the lowest mode of the waves that double the cell, at A, is 55 cm⁻¹, moving the atoms mostly perpendicular to c, with 65% of its kinetic energy on Ba (36% on Ba1 and 29% on Ba2), 18% on O (11% on O1) and 18% on Mn. A mode can be low because its atoms are heavy, so these shares needn't show which atom is held most loosely.", "A separate calculation of its harmonic spectrum, by frozen waves, found no imaginary mode at its own wavevectors.", "The remaining notes are on the crystal's structure and ground state.", "The crystal lies 10 meV per atom above another structure of this formula, a measured one (COD 4002228) in space group P6_3/mmc too but with its atoms arranged differently."]}, "run_times": {"this_property": ["Drawing of randomly displaced supercells: 2 s on 4 vCPUs (AMD EPYC).", "r²SCAN+U single point, 54 runs (spin-polarised): from 11 s (60 atoms, 6 k-points) to 68 s (100 atoms, 6 k-points) on 16 vCPUs, summing to 29 min.", "PBEsol+U single point, 2 runs (20 atoms, spin-polarised): 11 s (48 k-points) and 35 s (196 k-points) on 4 vCPUs (AMD EPYC).", "PBEsol+U relaxation (20 atoms, 48 k-points, spin-polarised, 6 steps): 29 s on 4 vCPUs (AMD EPYC).", "PBEsol+U single point with band energies (20 atoms, 196 k-points, bands at 48 k-points, spin-polarised): 19 s on 16 vCPUs (AMD EPYC).", "PBEsol+U single point with band energies (20 atoms, 196 k-points, bands at 3 k-points, spin-polarised): 31 s on 4 vCPUs (AMD EPYC).", "PBEsol+U DFPT permittivity and Born charges with their ground state (20 atoms, 75 k-points, further k-points of its own for the field's response, spin-polarised): 25 s on 16 vCPUs (AMD EPYC).", "phono3py and FourPhonon, phonon Boltzmann transport with three-phonon scattering and randomly sampled four-phonon processes, after a fit of force constants to given forces (20 atoms, 405 three-phonon q-points): 3.4 min on 16 vCPUs (Intel Xeon).", "Together these used 9.0 vCPU-hours."]}}